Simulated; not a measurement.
{"formula": "K4Ce3ZrS8", "space_group": "R-3m", "property": "relaxed structure and formation energy", "method": {"name": "r²SCAN+rVV10", "program": "dft", "known_error": "On compounds with a large volume per atom in our tests, it missed measured formation enthalpies by 0.06 eV per atom and volumes by 1.7% on average. Its competing phases and elements may have used any of our builds. Put on one zero, their energies agreed within 0.13 meV per atom in nine of ten, but about one magnetic run in fifty ended in another state."}, "notes": ["A learned potential took the relaxation's first steps, and DFT finished it. No distortion of lower symmetry was looked for, except any that an order of spins or orbitals brings, so the crystal may be unstable against one.", "The hull is built from a list of measured and predicted phases of these elements, in the same method. Most of those were relaxed by a learned potential and then loosely by DFT, which in a few left the potential's cell as it was.", "In our tests the cohesive energies of 22 transition metals missed by 0.4 eV per atom on average, and a compound carries its elements' errors in proportion.", "A label such as K1 counts that element's sites, in the structure's order.", "The formation energy is relative to bcc K, fcc Ce, ω-Zr (lower in r²SCAN+rVV10 than its usual form) and orthorhombic S₈.", "Our list of phases has no other structure of this formula, so none was compared.", "r²SCAN leaves the 4f electron of trivalent Ce at the Fermi level, which can make an insulator a metal. A partly filled 4f shell has several states in r²SCAN, and a calculation can end in one that is up to 0.1 eV per atom above the lowest.", "r²SCAN+rVV10 can give a metal moments that are too large, or that the real one lacks, and can choose the wrong order.", "The moment on Ce is the spin alone, without the orbital moment, which opposes the spin and is usually larger."], "caution": "Some of these results are doubtful; see the notes after them.", "values": {"formation_energy_eV_per_atom": -2.016, "energy_above_hull_meV_per_atom": 37, "cohesive_energy_eV_per_atom": 4.97, "band_gap_eV": 0.0, "states_at_fermi_level_per_eV_per_atom": 0.2, "unenhanced_sommerfeld_coefficient_mJ_per_K2_per_mol_of_atoms": 0.47, "density_g_per_cm3": 3.61, "volume_Å3_per_atom": 26.6, "magnetic_order": "ferromagnetic", "kind_of_order_is_decided_in_this_method": false, "net_moment_μB_per_formula_unit": 4.0, "dimensions_of_bonding": 3, "is_polar": false, "nearest_neighbours_Å": {"Zr–S": 2.68, "Ce–S": 2.85, "K–S": 3.14}, "neighbours": {"K1": "6 S at 3.31 Å [KS₆ octahedron, angles 82 to 98°]", "K2": "6 S (2 at 3.14 and 4 at 3.15 Å) [KS₆ octahedron, angles 76 to 104°]", "Ce": "6 S (2 at 2.85 and 4 at 2.86 Å) [CeS₆ octahedron, angles 81 to 99°]", "Zr": "6 S at 2.68 Å [ZrS₆ octahedron]", "S1": "3 Ce at 2.85 Å and 3 K at 3.14 Å", "S2": "1 Zr at 2.68 Å, 2 Ce at 2.86 Å and 3 K (2 at 3.15 and 1 at 3.31 Å)"}, "lowest_mixture_of_other_formulas": [{"formula": "KCeS2", "space_group": "R-3m", "share_of_atoms": 0.75, "formation_energy_eV_per_atom": -2.144, "structure_is_from": "the Materials Project"}, {"formula": "KZrS2", "space_group": "R-3m", "share_of_atoms": 0.25, "formation_energy_eV_per_atom": -1.783, "structure_is_from": "the Materials Project"}], "energy_above_that_mixture_meV_per_atom": 37}, "structure": {"cell": {"a": 8.221, "c": 21.818}, "sites": [["K", "3a", 0, 0, 0], ["K", "9e", 0.5, 0, 0], ["Ce", "9d", 0.5, 0, 0.5], ["Zr", "3b", 0, 0, 0.5], ["S", "6c", 0, 0, 0.2389], ["S", "18h", 0.1565, 0.8435, 0.5681]], "relaxed_in": "r²SCAN+rVV10", "before_relaxation": {"source": "a calculated one from the Alexandria database", "space_group": "R-3m", "cell": {"a": 8.18, "c": 22.188}, "sites": [["K", "3a", 0, 0, 0], ["K", "9e", 0.5, 0, 0], ["Ce", "9d", 0.5, 0, 0.5], ["Zr", "3b", 0, 0, 0.5], ["S", "6c", 0, 0, 0.2371], ["S", "18h", 0.158, 0.842, 0.5674]]}}, "notes_on_the_results": {"notes": ["The states at the Fermi level are averaged over about 0.1 eV. Its bands overlap so little that this average may be what gives it most of them, so they and the Sommerfeld coefficient are only rough.", "Through its 6 S, Ce shares edges with 4 Ce and 2 Zr. Through its 6 S, Zr shares edges with 6 Ce. That count leaves out K.", "The magnetic order is undecided, since the lowest states are too close to rank with confidence.", "The Zr ions lie on a symmetry axis and, by a rough count from the net moment, may have their d level partly filled, and no run started from a Jahn–Teller distortion that alternates from ion to ion. So r²SCAN+rVV10 could have missed a gap that needs such a distortion, or an order of the orbitals or charges.", "It has no gap, as the valence and conduction bands overlap, by at least 0.12 eV."]}, "run_times": {"relaxation_and_ground_state": ["The learned potential PET-MAD, first guess at the structure, which DFT may not use (16 atoms): 14 s on 4 vCPUs (Intel Xeon).", "r²SCAN+rVV10 single point (16 atoms, 3×3×3 k-mesh, spin-polarised): 1.9 min on 4 vCPUs (Intel Xeon).", "r²SCAN+rVV10 single point, 4 runs (spin-polarised, light settings): from 77 s to 4.4 min (both of those: 32 atoms, 64 k-points) on 16 vCPUs (Intel Xeon), summing to 8.7 min.", "r²SCAN+rVV10 single point, 2 runs (32 atoms, spin-polarised): 57 min (256 k-points) and 63 min (280 k-points) on 32 vCPUs (Intel Xeon).", "r²SCAN+rVV10 relaxation (16 atoms, 100 k-points, spin-polarised, 5 steps): 12 s on 16 vCPUs (AMD EPYC).", "r²SCAN+rVV10 single point, 12 runs: from 4 s (16 atoms, 5×5×5 k-mesh, light settings) to 3.5 min (64 atoms, 128 k-points, spin-polarised) on 16 vCPUs, summing to 12 min.", "r²SCAN+rVV10 single point with band energies, 3 runs (16 atoms, 8×8×8 k-mesh, spin-polarised): from 22 s (bands at 15 k-points) to 71 s (bands at 18 k-points) on 16 vCPUs, summing to 2.0 min.", "Together these used 70 vCPU-hours."]}}